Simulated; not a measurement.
{"formula": "Y2O2S", "space_group": "P-3m1", "property": "point defect", "of": {"defect": "Gd on Y's site"}, "method": {"name": "r²SCAN supercell at one k-point, searched from several starting structures in PBEsol, relaxed in VASP, given its energies by single points in our DFT code, corrected for its size, and set against HSE06's band edges, with the 4f electrons of Gd held in the core, as many as Gd³⁺ has, but only in VASP", "program": "VASP 6.6.1 for the supercells' structures, with our DFT code for their energies, our DFT code for the band edges and the permittivity, and pydefect 0.10.1 for the correction", "known_error": "This sort of defect wasn't checked systematically, but donors' levels deeper than 0.1 eV were 0.4 eV from measured ones on average, and anion vacancies' 0.6 eV; any level at which the 4f shell of Gd gains or loses an electron is missing, and so is any charge that needs one; formation energies were 0.5 eV off for Schottky and Frenkel pairs, nearly all in halides, and a like calculation of neutral oxygen vacancies was 0.8 eV off. All those tests but the oxygen vacancies' had VASP's energies for the supercells, and not our DFT code's. The cells weren't relaxed again in our DFT code, which would usually change the energies only slightly."}, "notes": ["Charges from +2 to −2 were calculated, in a supercell of 60 atoms whose images lie 10.1 Å apart. There, at one mean-value k-point, away from Γ, VASP relaxed 16 defect structures with PBEsol, and then, with r²SCAN, the best at each charge that the defect held. A relaxation stops, often at its first step in the second functional, once it is predicted to gain under 4 meV more in the first or 8 meV in the second, and that gain is counted. One that runs out of steps may have up to 50 meV left. The size correction (after Kumagai and Oba) uses a static permittivity of 13.1 to 13.6 by axis.", "The remaining notes are on the crystal's structure and ground state.", "The gap in r²SCAN is typically 20 to 30% too narrow, by our tests."], "caution": "Some of these results are doubtful; see the notes after them.", "values": {"host_band_gap_eV": 4.14, "stable_charges": [0, -1], "transition_levels": [{"charges": "0/-1", "above_valence_band_eV": 4.11, "below_conduction_band_eV": 0.03}], "formation_energy_with_fermi_level_at_valence_band_top_eV": {"0": 0.01, "-1": 4.12}, "formation_energy_with_fermi_level_in_mid_gap_eV": 0.01, "growth_for_these_energies": {"favours_the_defect": "most", "chemical_potentials_from_elements_at_0_K_eV": {"Gd": -0.07, "Y": -0.31}, "in_equilibrium_with": ["solid Gd₂O₂S from the Materials Project"]}, "unpaired_electrons_outside_4f_shells": {"0": 0, "-1": 1}}, "structure": {"cell": {"a": 3.792, "c": 6.6}, "sites": [["Y", "2d", "1/3", "2/3", 0.2831], ["O", "2d", "1/3", "2/3", 0.6292], ["S", "1a", 0, 0, 0]], "relaxed_in": "r²SCAN", "starting_structure": "a calculated one from the Materials Project"}, "ground_state": {"method": "r²SCAN", "program": "our DFT code", "energy_above_hull_meV_per_atom": 0, "magnetic_order": "none"}, "notes_on_the_results": {"notes": ["Aligned by the mean electrostatic potential, HSE06's valence-band top lies 0.45 eV below r²SCAN's, and its conduction-band bottom 0.27 eV above r²SCAN's, whose gap is 3.42 eV with the supercell's settings. Unless it is said below, a deep level stays put while those edges move, so its depth changes by that edge's shift.", "The formation energies and levels are from single points in our DFT code with r²SCAN, at the same k-point, on the structures that VASP relaxed: the perfect cell's and the defect's at charges of +2, 0, −1 and −2. The elements' energies are our DFT code's too, as the chemical potentials are. The structures, the spins and the orbitals that decide which states count are VASP's. So are r²SCAN's own gap and band edges above. In our DFT code, Gd's seven 4f electrons are in the valence, with their spins parallel to any others.", "At a charge of 0, it has 4 O at 2.29 Å and 3 S at 2.88 Å, where Y had 4 O at 2.27 Å and 3 S at 2.88 Å. At a charge of −1, with one unpaired electron and 62% of the atoms' spin on one Gd and five Y, it has 4 O at 2.28 to 2.34 Å and 3 S at 2.87 to 2.93 Å, where Y had 4 O at 2.27 Å and 3 S at 2.88 Å.", "In VASP the 4f electrons of Gd are held in the core, so any band edge, level or trapping that they would bring is left out.", "These numbers aren't settled, and are only for information. With the Fermi level at the valence-band top, the formation energy came out at 8.42 eV at a charge of −2.", "With the Fermi level at the valence-band top, the formation energy is 2.07 eV at a charge of +2. By these runs that charge is never stable, and in a larger cell the defect may not keep it.", "O₂ is taken as no richer than at 1000 K and 1 bar, and all else is at 0 K. With the Fermi level less than 0.02 eV below the conduction-band bottom its energy is below zero, so it would form until it had pushed the Fermi level back.", "The level (0/−1) lies inside r²SCAN's own conduction band, and would leave the gap if it moved with that edge to HSE06's. The level (0/−1) lies so near the conduction-band bottom that the charge −1 may not be stable. An electron that might trap itself beside it wasn't sought. Only the nearest neighbours are listed, so longer bonds may be left out. HSE06 often makes so wide a gap too narrow, by a few tenths of an eV or, in the widest, by over 2 eV, so levels may lie further from one edge or both than is given, and one just inside the true gap may be missed. The edges' error also passes into the formation energies of charged states, and of those with a shallow or localised carrier."]}, "run_times": {"this_property": ["Our DFT code, r²SCAN single point, 6 runs: from 5 s (5 atoms, 144 k-points) to 53 s (60 atoms, 1 k-point, spin-polarised, charged cell) on 4 vCPUs (Intel Xeon), summing to 3.2 min.", "Our DFT code, HSE06 single point with band energies (5 atoms, 75 k-points, bands at 3 k-points): 10 s on 16 vCPUs (AMD EPYC).", "Our DFT code, r²SCAN single point with band energies (5 atoms, 288 k-points, bands at 4 k-points): 6 s on 4 vCPUs (AMD EPYC).", "Our DFT code, r²SCAN DFPT Γ-point phonons, permittivity and Born charges with their ground state (5 atoms, 144 k-points, further k-points of its own for the field's response): 19 s on 4 vCPUs (AMD EPYC).", "pydefect, finite-size charge corrections, 19 runs: 2 to 5 s each on 4 vCPUs (Intel Xeon), summing to 50 s.", "Its runs, timed or not, include those on the perfect crystal, and any on an element, but not those behind its hull of competing phases."]}}